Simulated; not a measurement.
{"step": "CH4* → CH3* + H*", "covered_by": "AlCl*, 4 in the cell, or 4.4 a nm²", "face": "CoAl(110)", "about": "Part of a network of reactions for the thermal atomic layer deposition of CoAl on itself. The slab was cut from the crystal at rev-vdW-DF2's lattice (a = 2.839 Å), and is 6.2 Å thick, with its lowest 50% of atoms held and Al and Co outermost. It's the face that NiAl and RhAl have lowest in rev-vdW-DF2, and its surface energy is 5% above that of CoAl's own lowest, (210), at the middle of the film's range of chemical potentials. In rev-vdW-DF2's tests of this slab with Cl, CO and an adatom, a finer k-mesh than the energies' moved an energy of adsorption by up to 0.02 eV (0.8%), a wider cell (where the site was the same) by 0.006 eV (0.3%), and more held layers by 0.04 eV (1.9%), where the percentages are of those energies' mean size. The clean slab has no moment in rev-vdW-DF2, but r²SCAN+rVV10 has a magnetic state that is 41 meV an atom lower, which isn't used.", "method": "Plane-wave PAW DFT in our DFT code. rev-vdW-DF2 made the structures and vibrations, from starts that learned potentials proposed, and r²SCAN+rVV10, optB88-vdW and RPBE are single points on those structures. optB88-vdW is close kin to rev-vdW-DF2, so their agreement shows little. RPBE has no dispersion, so it binds large fragments too weakly, to the slab and to each other. A star marks what is adsorbed. Energies are electronic, with no zero-point energy unless they say so. PET-MAD ran with D3 dispersion. The slab is Al32Co32, with its lowest 32 atoms held, in a cell of 0.91 nm² by 22.5 Å, with a dipole correction. Its k-mesh is 2×2 shifted for structures and 3×3 shifted for energies, which are extrapolated from a Gaussian smearing of 0.2 eV. Each energy had a search for lower electronic states. rev-vdW-DF2's also tested for a magnet, and the other methods have spin only where it found one. In a bond or a structure the slab's atoms are marked (s) and the layer's (l), and z is from the slab's highest atom under the layer alone. Atoms count as bonded within 1.22 times the sum of their covalent radii plus 0.1 Å, and hollows of different stacking aren't told apart. Wavenumbers are with the slab held still, so by the reduced mass the stretch of a bond to one of its atoms is too low, by up to about half where that atom is much the lighter. The layer is held still too, so the stretch of a heavy atom's bond to one of its light atoms can be several times too low. The layer's copies are spectators, and whatever the equation names is added to them. Every structure has that same count, which stay whole on the slab but are arranged anew, and its energy is taken against the layer alone, as its own search arranged it, which needn't be the lowest way. What is added can squeeze the spectators into the rest of a small cell, which can cost more than on a wide face at this coverage. Only a metal atom that is added, bare or in a complex, may bond to spectators, and not if one of its ligands is their like. Any other bond to one counts as another species, and so as another step. Whether such a layer would form, or last at a process's temperature, isn't tested here. Each reactant and product is at its lowest found, in a cell of its own with the whole layer.", "the_layer_alone_in_rev-vdW-DF2": {"copies_by_their_bonds": {"Al to 2 Al and 2 Co": 4}}, "search": "The learned potential PET-MAD began 18 scans and 40 guesses with the bonds half made, tried tops in 64 further arrangements of the spectators, and refined the lowest. DFT tried 3 of its lowest paths, and a lower one may exist. Moves between sites, of the spectators too, are taken to be faster than the step.", "known_errors": ["Against 15 barriers of small molecules on Ru, Rh, Ir and NiAl, derived from measurements (three are those of functionals that match molecular beams, one of them RPBE), the mean absolute error was 0.41 eV (46% of the mean size) in rev-vdW-DF2, 0.50 (55%) in r²SCAN+rVV10, 0.35 (39%) in optB88-vdW and 0.16 (18%) in RPBE. On average rev-vdW-DF2 put the 7 from the gas 0.56 eV (77%) too low, the 5 splittings on the surface 0.29 eV (31%) too low and the 3 recombinations 0.28 eV (22%) too high. In rev-vdW-DF2, 29 differences between them of over 0.2 eV (0.87 on average) were 58% off, and 86% had the right sign. So rev-vdW-DF2 missed our pass mark (0.2 eV and 25%, with differences under 50% off and 85% right in sign). RPBE met it. Trends between faces are barely tested. No measured case had a halogen, a precursor or a large ligand, or was on Mo or a silicide.", "That check is of clean faces. Among spectators only two values were checked, water's binding among O on Ru and CO's barrier to burning among O on Rh (with 0.44 of a layer, against the measured 0.5), and the mean absolute error was 0.18 eV (20% of the mean size) in rev-vdW-DF2, 0.33 (37%) in r²SCAN+rVV10, 0.18 (21%) in optB88-vdW and 0.27 (30%) in RPBE. These are too few for a pass.", "A lower arrangement may exist. A fragment that is no step's reactant has seldom had such a start.", "Of 161 random states and tops on covered faces, a search twice as long from another seed found one lower by over 0.1 eV for 29 (18%), by 1.12 eV at most, and only a higher one for 25. It found one for 1 of the 2 that had none.", "In 14 random cases with no spin in the narrower cells, VASP's r²SCAN+rVV10 gave the saddles' heights over their two ends within 0.008 eV of this program's on average (1.0% of their mean size), and 0.04 eV at worst."], "outcome": "The top is a saddle that was converged on DFT's forces, with a negative curvature along its mode. DFT relaxations from its two sides gave the structures before and after it. Those could stop at 0.05 eV/Å, so either may be a shelf and no true minimum.", "top_above_the_reactants_eV": {"covered": {"rev-vdW-DF2": 0.61, "r²SCAN+rVV10": 0.62, "optB88-vdW": 0.73, "RPBE": 0.89, "range": "0.28 eV, 39% of their mean size (0.12 eV without RPBE)"}, "clean": {"rev-vdW-DF2": 0.59, "r²SCAN+rVV10": 0.51, "optB88-vdW": 0.71, "RPBE": 0.93}}, "top_above_the_free_molecule_eV": {"covered": {"rev-vdW-DF2": 0.39, "r²SCAN+rVV10": 0.39, "optB88-vdW": 0.45, "RPBE": 1.04, "range": "0.65 eV, 115% of their mean size (0.06 eV without RPBE)", "signs": "agree"}, "clean": {"rev-vdW-DF2": 0.48, "r²SCAN+rVV10": 0.39, "optB88-vdW": 0.56, "RPBE": 0.98}}, "top_above_the_products_eV": {"covered": {"rev-vdW-DF2": 0.9, "r²SCAN+rVV10": 1.13, "optB88-vdW": 0.83, "RPBE": 0.8, "range": "0.33 eV, 36% of their mean size (0.30 eV without RPBE)"}, "clean": {"rev-vdW-DF2": 1.06, "r²SCAN+rVV10": 1.21, "optB88-vdW": 1.0, "RPBE": 0.9}}, "reaction_energy_eV": {"covered": {"rev-vdW-DF2": -0.29, "r²SCAN+rVV10": -0.51, "optB88-vdW": -0.1, "RPBE": 0.09, "range": "0.60 eV, 242% of their mean size (0.41 eV without RPBE)", "signs": "differ, but only by RPBE's"}, "clean": {"rev-vdW-DF2": -0.46, "r²SCAN+rVV10": -0.7, "optB88-vdW": -0.29, "RPBE": 0.03}}, "rise_of_the_top_from_the_clean_face_eV": {"rev-vdW-DF2": -0.09, "r²SCAN+rVV10": 0.0, "optB88-vdW": -0.11, "RPBE": 0.06, "range": "0.17 eV, of values near zero (0.11 eV without RPBE)", "signs": "differ, but only by RPBE's"}, "rates": {"about": "By transition-state theory, at kT/h over the highest in free energy of the top and the two sides, with no tunnelling, diffusion or count of equivalent paths. Where two fragments meet, a constant is per site, and is to be multiplied by both coverages. The adsorbate's atoms vibrate harmonically on a rigid slab, with imaginary modes and those under 50 cm⁻¹ raised to that, which understates the entropy of what is loosely bound. They leave out the layer's own vibrations and the entropy of its arrangements.", "°C": [200, 300, 400], "forward": {"rev-vdW-DF2_zero_point_change_to_the_top_eV": -0.12, "rev-vdW-DF2_prefactor_over_the_top_at_300_°C_per_s": "4.3e+10", "log10_rate_constant_per_s": {"rev-vdW-DF2": [5.4, 6.3, 6.9], "r²SCAN+rVV10": [5.3, 6.2, 6.8], "optB88-vdW": [4.1, 5.2, 6.0], "RPBE": [2.4, 3.8, 4.8], "range": [3.0, 2.5, 2.1], "range_without_RPBE": [1.3, 1.1, 0.9]}}, "backward": {"rev-vdW-DF2_zero_point_change_to_the_top_eV": 0.05, "rev-vdW-DF2_prefactor_over_the_top_at_300_°C_per_s": "1.6e+13", "log10_rate_constant_per_s": {"rev-vdW-DF2": [3.1, 4.9, 6.2], "r²SCAN+rVV10": [0.6, 2.9, 4.4], "optB88-vdW": [3.8, 5.5, 6.7], "RPBE": [4.1, 5.7, 6.9], "range": [3.5, 2.8, 2.5], "range_without_RPBE": [3.2, 2.6, 2.3]}}, "from_the_gas": {"about": "Of an ideal gas that is trapped at every collision, and then either leaves or takes this step, on 15 sites a nm². It assumes a free way to where the path begins, which may be a ready hole in the layer, so the real chance may be orders of magnitude lower.", "collisions_per_site_and_s_at_10_Pa": [20000.0, 18000.0, 17000.0], "log10_chance_per_collision_if_the_way_in_is_free": {"rev-vdW-DF2": [-5.3, -4.6, -4.1], "r²SCAN+rVV10": [-5.3, -4.6, -4.1], "optB88-vdW": [-5.9, -5.2, -4.6], "RPBE": [-12.2, -10.3, -9.0], "range": [6.9, 5.7, 4.9], "range_without_RPBE": [0.6, 0.6, 0.5]}}}, "in_rev-vdW-DF2": {"apart": {"CH4*": "it lies clear of the slab", "CH3*": "C to 1 Al and 2 Co", "H*": "H to 2 Co"}, "along_the_path": {"before": {"eV_against_the_top_on_the_structures_mesh": -0.63, "parting_C1–H2_Å": 1.1, "bonded": "it lies clear of the slab"}, "top": {"eV_against_the_top_on_the_structures_mesh": 0.0, "parting_C1–H2_Å": 1.5, "bonded": "C to 1 Co; H to 1 Co"}, "after": {"eV_against_the_top_on_the_structures_mesh": -0.35, "parting_C1–H2_Å": 2.21, "bonded": "C to 1 Co; H to 2 Co"}}, "at_the_top": {"bonds_to_the_slab_Å": {"C1–Co(s)": [2.18], "H2–Co(s)": [1.58]}, "own_bonds_Å": {"C1–H3": 1.1, "C1–H4": 1.1, "C1–H5": 1.09}, "bader_charge_e": -0.21, "bader_charges_e": {"C1": -0.22, "H2": -0.09, "H3": 0.03, "H4": 0.03, "H5": 0.05}, "work_function_eV": {"the_layer_alone": 5.86, "with_it": 5.71}, "wavenumbers_cm-1": "983i 101 126 174 369 398 745 869 1186 1394 1409 1624 2945 3020 3067", "to_the_nearest_spectators_Å": ["H2–Al(l) 2.96", "H5–Al(l) 3.27", "C1–Al(l) 4.32"], "structure_Å": "C1 0.00 0.00 2.12; H2 -0.60 -0.84 1.02; H3 0.50 -0.85 2.60; H4 -0.97 0.14 2.61; H5 0.61 0.90 2.27; Co(s) 0.07 0.10 -0.05; Al(l) -2.26 -3.18 1.71; Al(l) 2.48 3.52 1.72; Al(l) 4.20 -0.94 1.68"}}, "notes": ["In RPBE the reactant lies above the free molecule at this structure, so barriers and rates from that state mean little there."], "doubts": ["Some of these results are doubtful; see the notes after them."], "notes_on_the_results": {"doubts": ["CH4* had the program's warning on its electronic state: unconfirmed nonmagnetic state."]}, "run_times": ["a search for a fragment's layers with the learned potential PET-MAD (84 atoms): 1,362 s on 16 vCPUs (AMD EPYC).", "anneals by molecular dynamics, and relaxations with a learned potential, and not DFT (72 atoms): 92 s on one shared H100.", "relaxations with a learned potential, and not DFT (72 atoms): 1 s on one shared H100.", "rev-vdW-DF2 relaxation of a slab in our DFT code, 4 runs (72 atoms): 36 to 128 s each on 16 vCPUs (AMD EPYC).", "rev-vdW-DF2 single point on a slab in our DFT code, with a search for lower electronic states, 3 runs (72 to 77 atoms): 34 to 745 s each on 16 vCPUs (AMD EPYC, Intel Xeon).", "a search for a fragment's poses with the learned potential PET-MAD (69 atoms): 171 s on 16 vCPUs (Intel Xeon).", "a search for a step's saddles with the learned potential PET-MAD, 2 runs (69 to 77 atoms): 481 to 560 s each on 16 vCPUs (AMD EPYC, Intel Xeon).", "a search for a fragment's poses among spectators with the learned potential PET-MAD (77 atoms): 175 s on 16 vCPUs (AMD EPYC).", "rev-vdW-DF2 search for a saddle and its ends in our DFT code, with the learned potential PET-MAD choosing the steps (77 atoms): 796 s on 16 vCPUs (Intel Xeon).", "r²SCAN+rVV10 single point on a slab in our DFT code, with a search for lower electronic states, 2 runs (72 to 77 atoms): 90 to 98 s each on 16 vCPUs (AMD EPYC).", "optB88-vdW single point on a slab in our DFT code, with a search for lower electronic states, 2 runs (72 to 77 atoms): 30 to 31 s each on 16 vCPUs (AMD EPYC).", "RPBE single point on a slab in our DFT code, with a search for lower electronic states, 2 runs (72 to 77 atoms): 37 to 46 s each on 16 vCPUs (AMD EPYC).", "rev-vdW-DF2 force constants of an adsorbate by finite differences in our DFT code (77 atoms): 724 s on 16 vCPUs (Intel Xeon)."]}